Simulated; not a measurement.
{"series": "Ions by the loss of X from Al(NMe2)X2, in the gas", "what_changes": "the ligand X", "about": "These values are gathered from the members' own records, and the series may have further members that aren't given here. A pair of members is compared in the methods that have both. The methods disagree on it if two put it in opposite orders, each by more than any stated margin, and it's otherwise too close to tell if one is within that margin. Signs are counted likewise. A percentage is null where the mean size is within the margin. Agreement between methods doesn't show that they're right.", "quantities": [{"quantity": "the threshold at 0 K of dissociative attachment, with the electron on what is lost, in eV", "methods_and_checks": ["A threshold is the least energy that an electron has to bring for the parts at rest, with no barrier or resonance calculated, and a negative one means that the step gives out energy. Single points in PySCF, in a triple-zeta basis with diffuse functions (quadruple zeta for CCSD(T)), on ωB97X-D3(BJ) structures, with a shared spin–orbit shift and, unless the value is vertical, zero-point energy. A member may never have been made. Each ion has the lowest form that any start reached. Other isomers weren't searched for, and may lie lower. Thresholds of attachment aren't checked against measurements."], "members": [{"member": "e⁻ + AlH2(NMe2) → AlH(NMe2) + H⁻ (X = H)", "ωB97M-V": 2.97, "PBE0-D3(BJ)": 2.85, "r²SCAN-D4": 2.78, "B2GP-PLYP-D3(BJ)": 3.06, "CCSD(T)": 2.93}, {"member": "e⁻ + AlMe2(NMe2) → AlMe(NMe2) + CH3⁻ (X = Me)", "ωB97M-V": 3.65, "PBE0-D3(BJ)": 3.49, "r²SCAN-D4": 3.41, "B2GP-PLYP-D3(BJ)": 3.54, "CCSD(T)": 3.51}, {"member": "e⁻ + AlCl2(NMe2) → AlCl(NMe2) + Cl⁻ (X = Cl)", "ωB97M-V": 1.61, "PBE0-D3(BJ)": 1.44, "r²SCAN-D4": 1.43, "B2GP-PLYP-D3(BJ)": 1.54, "CCSD(T)": 1.58}], "agreement": {"margin": 0.05, "all methods": {"on_each_member's_sign": {"agree": 3, "disagree": 0}, "on_each_pair's_order": {"agree": 3, "disagree": 0}}, "PBE0-D3(BJ) against ωB97M-V": {"on_each_member's_sign": {"agree": 3, "disagree": 0}, "on_each_pair's_order": {"agree": 3, "disagree": 0}, "mean_difference": -0.15, "mean_absolute_difference_as_percent_of_the_mean_size": 5.5, "mean_absolute_difference_in_changes_between_members_as_percent_of_their_mean_size": 2.5}, "r²SCAN-D4 against ωB97M-V": {"on_each_member's_sign": {"agree": 3, "disagree": 0}, "on_each_pair's_order": {"agree": 3, "disagree": 0}, "mean_difference": -0.203, "mean_absolute_difference_as_percent_of_the_mean_size": 7.4, "mean_absolute_difference_in_changes_between_members_as_percent_of_their_mean_size": 2.9}, "B2GP-PLYP-D3(BJ) against ωB97M-V": {"on_each_member's_sign": {"agree": 3, "disagree": 0}, "on_each_pair's_order": {"agree": 3, "disagree": 0}, "mean_difference": -0.03, "mean_absolute_difference_as_percent_of_the_mean_size": 3.3, "mean_absolute_difference_in_changes_between_members_as_percent_of_their_mean_size": 9.8}, "CCSD(T) against ωB97M-V": {"on_each_member's_sign": {"agree": 3, "disagree": 0}, "on_each_pair's_order": {"agree": 3, "disagree": 0}, "mean_difference": -0.07, "mean_absolute_difference_as_percent_of_the_mean_size": 2.6, "mean_absolute_difference_in_changes_between_members_as_percent_of_their_mean_size": 5.4}}}, {"quantity": "the threshold at 0 K of dissociative ionisation, in eV", "methods_and_checks": ["A threshold is the least energy that an electron has to bring for the parts at rest, with no barrier or resonance calculated, and a negative one means that the step gives out energy. Single points in PySCF, in a triple-zeta basis with diffuse functions (quadruple zeta for CCSD(T)), on ωB97X-D3(BJ) structures, with a shared spin–orbit shift and, unless the value is vertical, zero-point energy. A member may never have been made. Each ion has the lowest form that any start reached. Other isomers weren't searched for, and may lie lower. The check that follows covers only the members that are marked as within it. On 16 measured thresholds of dissociative ionisation (of halomethanes, three hydrides and three carbonyls), ωB97M-V is off by a mean of 0.25 eV (2.1%), which passes the limit of 3% that was set beforehand, as do its trends."], "members": [{"member": "e⁻ + AlH2(NMe2) → AlH(NMe2)⁺ + H + 2 e⁻ (X = H)", "ωB97M-V": 10.26, "PBE0-D3(BJ)": 10.2, "r²SCAN-D4": 10.29, "B2GP-PLYP-D3(BJ)": 10.18, "CCSD(T)": 10.31}, {"member": "e⁻ + AlMe2(NMe2) → AlMe(NMe2)⁺ + CH3 + 2 e⁻ (X = Me)", "ωB97M-V": 9.8, "PBE0-D3(BJ)": 9.74, "r²SCAN-D4": 9.67, "B2GP-PLYP-D3(BJ)": 9.69, "CCSD(T)": 9.83}, {"member": "e⁻ + AlCl2(NMe2) → AlCl(NMe2)⁺ + Cl + 2 e⁻ (X = Cl)", "ωB97M-V": 12.18, "PBE0-D3(BJ)": 12.16, "r²SCAN-D4": 12.25, "B2GP-PLYP-D3(BJ)": 12.11, "CCSD(T)": 12.21}], "agreement": {"margin": 0.05, "all methods": {"on_each_member's_sign": {"agree": 3, "disagree": 0}, "on_each_pair's_order": {"agree": 3, "disagree": 0}}, "PBE0-D3(BJ) against ωB97M-V": {"on_each_member's_sign": {"agree": 3, "disagree": 0}, "on_each_pair's_order": {"agree": 3, "disagree": 0}, "mean_difference": -0.0467, "mean_absolute_difference_as_percent_of_the_mean_size": 0.4, "mean_absolute_difference_in_changes_between_members_as_percent_of_their_mean_size": 1.7}, "r²SCAN-D4 against ωB97M-V": {"on_each_member's_sign": {"agree": 3, "disagree": 0}, "on_each_pair's_order": {"agree": 3, "disagree": 0}, "mean_difference": -0.01, "mean_absolute_difference_as_percent_of_the_mean_size": 0.7, "mean_absolute_difference_in_changes_between_members_as_percent_of_their_mean_size": 8.4}, "B2GP-PLYP-D3(BJ) against ωB97M-V": {"on_each_member's_sign": {"agree": 3, "disagree": 0}, "on_each_pair's_order": {"agree": 3, "disagree": 0}, "mean_difference": -0.0867, "mean_absolute_difference_as_percent_of_the_mean_size": 0.8, "mean_absolute_difference_in_changes_between_members_as_percent_of_their_mean_size": 1.7}, "CCSD(T) against ωB97M-V": {"on_each_member's_sign": {"agree": 3, "disagree": 0}, "on_each_pair's_order": {"agree": 3, "disagree": 0}, "mean_difference": 0.0367, "mean_absolute_difference_as_percent_of_the_mean_size": 0.3, "mean_absolute_difference_in_changes_between_members_as_percent_of_their_mean_size": 0.8}}}, {"quantity": "the threshold at 0 K of dissociative attachment, with the electron on what remains, in eV", "methods_and_checks": ["A threshold is the least energy that an electron has to bring for the parts at rest, with no barrier or resonance calculated, and a negative one means that the step gives out energy. Single points in PySCF, in a triple-zeta basis with diffuse functions (quadruple zeta for CCSD(T)), on ωB97X-D3(BJ) structures, with a shared spin–orbit shift and, unless the value is vertical, zero-point energy. A member may never have been made. Each ion has the lowest form that any start reached. Other isomers weren't searched for, and may lie lower. Thresholds of attachment aren't checked against measurements."], "members": [{"member": "e⁻ + AlH2(NMe2) → AlH(NMe2)⁻ + H (X = H)", "ωB97M-V": 2.59, "PBE0-D3(BJ)": 2.45, "r²SCAN-D4": 2.55, "B2GP-PLYP-D3(BJ)": 2.63, "CCSD(T)": 2.55}, {"member": "e⁻ + AlMe2(NMe2) → AlMe(NMe2)⁻ + CH3 (X = Me)", "ωB97M-V": 2.62, "PBE0-D3(BJ)": 2.52, "r²SCAN-D4": 2.43, "B2GP-PLYP-D3(BJ)": 2.59, "CCSD(T)": 2.5}, {"member": "e⁻ + AlCl2(NMe2) → AlCl(NMe2)⁻ + Cl (X = Cl)", "ωB97M-V": 3.35, "PBE0-D3(BJ)": 3.31, "r²SCAN-D4": 3.45, "B2GP-PLYP-D3(BJ)": 3.4, "CCSD(T)": 3.33}], "agreement": {"margin": 0.05, "all methods": {"on_each_member's_sign": {"agree": 3, "disagree": 0}, "on_each_pair's_order": {"agree": 2, "disagree": 1}}, "PBE0-D3(BJ) against ωB97M-V": {"on_each_member's_sign": {"agree": 3, "disagree": 0}, "on_each_pair's_order": {"agree": 2, "disagree": 0, "too_close_to_tell": 1}, "mean_difference": -0.0933, "mean_absolute_difference_as_percent_of_the_mean_size": 3.3, "mean_absolute_difference_in_changes_between_members_as_percent_of_their_mean_size": 13.2}, "r²SCAN-D4 against ωB97M-V": {"on_each_member's_sign": {"agree": 3, "disagree": 0}, "on_each_pair's_order": {"agree": 2, "disagree": 0, "too_close_to_tell": 1}, "mean_difference": -0.0433, "mean_absolute_difference_as_percent_of_the_mean_size": 3.9, "mean_absolute_difference_in_changes_between_members_as_percent_of_their_mean_size": 38.2}, "B2GP-PLYP-D3(BJ) against ωB97M-V": {"on_each_member's_sign": {"agree": 3, "disagree": 0}, "on_each_pair's_order": {"agree": 2, "disagree": 0, "too_close_to_tell": 1}, "mean_difference": 0.02, "mean_absolute_difference_as_percent_of_the_mean_size": 1.4, "mean_absolute_difference_in_changes_between_members_as_percent_of_their_mean_size": 10.5}, "CCSD(T) against ωB97M-V": {"on_each_member's_sign": {"agree": 3, "disagree": 0}, "on_each_pair's_order": {"agree": 2, "disagree": 0, "too_close_to_tell": 1}, "mean_difference": -0.06, "mean_absolute_difference_as_percent_of_the_mean_size": 2.1, "mean_absolute_difference_in_changes_between_members_as_percent_of_their_mean_size": 13.2}}}]}